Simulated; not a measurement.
{"formula": "C8H10Br2MnN4O2", "space_group": "C2/c", "property": "Bader charges", "method": {"name": "r²SCAN+rVV10, with Bader's analysis of the density", "program": "our DFT code", "known_error": "In our tests on over 100 crystals, our DFT code's and VASP's mean charges of an element differed by 0.01 e in the median, and by about 0.3 e at most, in perchlorates, where our DFT code's match a calculation with all the electrons."}, "notes": ["Sites are numbered by element in the order of the structure's list, and are given only where an element's atoms differ by 0.05 e or more.", "A Bader charge is not an oxidation state: in a salt it's usually smaller, and in an alloy it also counts how the atoms share the space.", "Our own script averages the atoms' charges, and gives any maximum of the density on a bond between two like atoms of a non-metal or metalloid to those atoms.", "The remaining notes are on the crystal's structure and ground state.", "Without a U, the gap in r²SCAN+rVV10 of a compound with moments on an open d shell can be several times too narrow.", "r²SCAN+rVV10 can choose the wrong magnetic order, or give one to a crystal that really has none."], "structure": {"cell": {"a": 17.732, "b": 8.111, "c": 10.029, "beta": 123.63}, "sites": [["Mn", "4e", 0, 0.2083, 0.25], ["C", "8f", 0.044, 0.0356, 0.0242], ["C", "8f", 0.1607, 0.209, 0.1869], ["C", "8f", 0.1618, 0.0445, 0.9936], ["C", "8f", 0.2051, 0.1594, 0.1155], ["O", "8f", 0.0779, 0.2575, 0.7104], ["N", "8f", 0.0807, 0.0167, 0.4469], ["N", "8f", 0.0805, 0.146, 0.143], ["H", "8f", 0.0742, 0.3382, 0.7781], ["H", "8f", 0.0806, 0.3246, 0.6327], ["H", "8f", 0.1892, 0.2994, 0.2826], ["H", "8f", 0.1924, -0.0006, 0.9324], ["H", "8f", 0.2286, 0.2924, 0.8453], ["Br", "8f", 0.1172, 0.4244, 0.4526]], "relaxed_in": "r²SCAN+rVV10", "starting_structure": "a measured one from the Crystallography Open Database"}, "values": {"mean_charges_e": {"Mn": 1.44, "C": 0.59, "O": -1.21, "N": -1.35, "H": 0.31, "Br": -0.71}, "charges_of_unlike_sites_e": {"C1": 1.23, "C2": 0.55, "C3": 0.56, "C4": 0.01, "H1": 0.59, "H2": 0.58, "H3": 0.12, "H4": 0.11, "H5": 0.15}, "mean_basin_volumes_Å3": {"Mn": 11.3, "C": 9.0, "O": 18.6, "N": 13.4, "H": 4.6, "Br": 39.8}}, "ground_state": {"method": "r²SCAN+rVV10", "program": "our DFT code", "energy_above_hull_meV_per_atom": 198, "magnetic_order": "antiferromagnetic"}, "run_times": {"this_property": ["Our DFT code, r²SCAN+rVV10 single point with Bader charges (54 atoms, 72 k-points, spin-polarised): 1.8 min on 16 vCPUs (AMD EPYC)."]}}